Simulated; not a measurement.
{"formula": "Ca2NiPtO6", "space_group": "C2/m", "property": "band gap", "method": {"name": "HSE06, without phonons or spin–orbit coupling", "program": "dft", "known_error": "In our tests HSE06 and r²SCAN disagreed on which magnets are half-metals, as on Co₂MnSi and Co₂FeSi, and we have no test of one spin's gap against measurement."}, "notes": ["HSE06 exaggerates a metal's splitting of the spins, and can make a half-metal of one that really has no such gap, or no moments.", "The calculation keeps the crystal's symmetry, so it could miss a gap that needs orbitals or charges to order, or atoms to pair.", "Spin–orbit coupling, which is left out, can open a gap in a partly filled 4d or 5d shell.", "The remaining notes are on the crystal's structure and ground state.", "The magnetic orders were compared without spin–orbit coupling, which is strong on Pt, and can change which is lowest.", "r²SCAN+U can choose the wrong magnetic order, or give one to a crystal that really has none."], "caution": "The crystal's structure or ground state is in some doubt; see the notes after the results.", "values": {"band_gap_eV": 0.0, "gap_of_one_spin_eV": 3.56, "sizes_of_the_largest_moments_within_atomic_spheres_μB": {"Ni": 1.58, "Pt": 0.55, "O": 0.15}}, "structure": {"cell": {"a": 9.423, "b": 5.394, "c": 5.513, "beta": 125.31}, "sites": [["Ca", "4i", 0.2505, 0, 0.7349], ["Ni", "2a", 0, 0, 0], ["Pt", "2d", 0, 0.5, 0.5], ["O", "4i", 0.257, 0, 0.1548], ["O", "8j", 0.059, 0.2506, 0.3142]], "relaxed_in": "r²SCAN+U (U = 2.4 eV on Ni)", "starting_structure": "a calculated one from the Alexandria database"}, "ground_state": {"method": "r²SCAN+U", "program": "dft", "energy_above_hull_meV_per_atom": 91, "band_gap_eV": 0.0, "band_gap_with_spin_orbit_eV": 0.0, "magnetic_order": "ferrimagnetic"}, "notes_on_the_results": {"notes": ["It is a half-metal in HSE06: the spin of the negative moments has a gap of 3.56 eV, with the Fermi level about 0.7 eV above the gap's lower edge.", "In r²SCAN+U it isn't a half-metal.", "The remaining notes are on the crystal's structure and ground state.", "Another structure of this formula, one from Alexandria in space group P2_1/c, lies 32 meV per atom below the crystal.", "The crystal comes out as a metal with its U, which suits insulators: a U favours moments, and an order of charges or orbitals that would open a gap can be missed.", "Spin–orbit coupling takes the ground state's density of states at the Fermi level from 0.44 to 0.31 per eV per atom."]}, "run_times": {"this_property": ["HSE06 single point with band energies, 2 runs (10 atoms, 5×5×5 k-mesh, bands at 16 k-points, spin-polarised): 58 to 62 s each on 16 vCPUs (AMD EPYC).", "PBEsol+U single point, 2 runs (10 atoms, 3×3×3 k-mesh, spin-polarised): 6 to 14 s each on 4 vCPUs (AMD EPYC).", "PBEsol+U search for the lowest filling of the orbitals (10 atoms, 3×3×3 k-mesh, spin-polarised, light settings): 21 s on 4 vCPUs (AMD EPYC).", "Together these used 35 vCPU-minutes."]}}